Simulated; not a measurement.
{"formula": "Ca2MnVO6", "space_group": "P2_1/m", "property": "magnetic ground state among collinear orders", "method": {"name": "r²SCAN+U (U = 1.7 eV on Mn and 1 eV on V)", "program": "dft", "known_error": "On oxides and halides with a U in our tests, it told rightly whether a magnet has a net moment or is an antiferromagnet in 158 of 184, missed measured ordered moments by 0.3 μB on average, and gave an order to 10 of 11 that really have none. Its competing phases and elements may have used one too. Put on one zero, their energies agreed within 0.13 meV per atom in nine of ten, but about one magnetic run in fifty ended in another state."}, "notes": ["The moments are spins alone, and a site's is that within a sphere whose radius is about 0.4 of its atom's shortest bond.", "In our tests on oxides, the gap in r²SCAN with a U missed measured ones by 0.5 eV on average, and was about as often too wide as too narrow."], "caution": "Some of these results are doubtful; see the notes after them.", "structure": {"cell": {"a": 5.352, "b": 7.405, "c": 5.499, "beta": 93.03}, "sites": [["Ca", "2e", 0.0052, 0.25, 0.4448], ["Ca", "2e", 0.4903, 0.25, 0.9519], ["Mn", "2a", 0, 0, 0], ["V", "2d", 0.5, 0, 0.5], ["O", "2e", 0.5794, 0.25, 0.5197], ["O", "2e", 0.9226, 0.25, 0.0143], ["O", "4f", 0.2293, 0.0395, 0.6846], ["O", "4f", 0.2985, 0.041, 0.2118]], "relaxed_in": "r²SCAN+U (U = 1.7 eV on Mn and 1 eV on V)", "starting_structure": "a guess, made by putting other elements into a known structure and scaling its cell"}, "values": {"magnetic_order": "antiferromagnetic", "kind_of_order_is_decided_in_this_method": true, "net_moment_μB_per_formula_unit": 0.0, "site_moments_μB": {"Mn": [3.23, -3.23]}, "list_of_orders": [{"order": "the ground state's order (spins opposed in all of the Mn–Mn pairs at 3.71 Å, none at 5.35 Å and all at 5.50 Å)", "energy_meV_per_magnetic_atom": -11.3}, {"order": "spins opposed in all of the Mn–Mn pairs at 3.71 Å, all at 5.35 Å and all at 5.50 Å", "energy_meV_per_magnetic_atom": -8.6}, {"order": "spins opposed in all of the Mn–Mn pairs at 3.71 Å, all at 5.35 Å and none at 5.50 Å", "energy_meV_per_magnetic_atom": -7.8}, {"order": "spins opposed in half of the Mn–Mn pairs at 3.71 Å, none at 5.35 Å and all at 5.50 Å", "energy_meV_per_magnetic_atom": -7.1}, {"order": "parallel spins", "energy_meV_per_magnetic_atom": 0}]}, "ground_state": {"method": "r²SCAN+U", "program": "dft", "energy_above_hull_meV_per_atom": 65}, "notes_on_the_results": {"notes": ["By their coarse meshes of k-points, the list's energies can be several meV off.", "Spins are opposed in all of the Mn–Mn pairs at 3.70 Å and in none at 5.35 Å. The pairs that O bridges at over 140° are Mn–O–Mn at 3.70 Å (154°), all opposed.", "This is the lowest state found from 12 collinear starts. The list's distances and energies, per Mn, are from rougher runs with fewer k-points, on the structure relaxed from parallel spins. With the two compared states relaxed and with the full k-points, this state lies 13.7 meV per Mn below parallel spins. The list leaves out further states, from −6.1 up.", "The electrons with a U may settle in several states, and this is the lowest that a search found in this cell."]}}